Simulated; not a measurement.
{"pair": "F–Mn", "atomic_numbers": [9, 25], "series": ["Short-range repulsion between F and another atom", "Short-range repulsion between Mn and another atom"], "about": "The energy of two neutral atoms as they're pushed together, over that of the separate atoms in the same method. It sets how an ion scatters and slows in plasma etching, sputtering and implantation. Each value is that of the lowest electronic state found with the nuclei at rest. A real collision can be too fast to stay in that state, and can eject electrons, and in a solid the neighbours change the last few eV.", "method": "All-electron calculations in PySCF, spin-unrestricted, with scalar relativity (spin-free X2C), Gaussian nuclei, density fitting and no spin–orbit coupling. The basis is Dyall's uncontracted all-electron triple-zeta one, to which we added even-tempered diffuse functions, and d and f functions in its gaps. It has no counterpoise correction. Of the functionals, r²SCAN is the main one, and only ωB97M-V has a term for dispersion.", "search": "At each distance r²SCAN searched the spins and the numbers of filled σ, π, δ and φ orbitals, in the like double-zeta basis, with real orbitals and the symmetry C2v. It moved one electron at a time, tried the neighbouring distances' configurations and orbitals, and tried opposite spins on the two atoms. The other methods ranked up to twelve of its configurations within 2 eV of its lowest, in that basis. Its own lowest few and each of theirs were then run in the triple-zeta basis, where each method gives its lowest. They all start from r²SCAN's orbitals, so they can miss a state that it puts higher or lacks, as where Hartree–Fock would part the two spins further, or slide into another of the same symmetry. No solution's stability was tested, so one may be a saddle point, and too high. For each free atom, up to eight within 2 eV were run in every method. A d-block atom was also run from every high-spin filling of its s and d orbitals, and of their hybrids. Under about 100 eV, Hartree–Fock then made a like search of its own for the pair, and gives the lower of its two results. MP2 and CCSD(T) weren't run on that search's states.", "correlated_methods": "CCSD(T) is unrestricted MP2 in the triple-zeta basis, plus the difference between CCSD(T) and MP2 in the double-zeta one, without its highest empty orbitals. For the pair it's the lowest over the configurations that are lowest in r²SCAN, ωB97M-V or MP2. A run with an amplitude over 0.6 has broken down, and isn't counted, for the pair or for an atom. CCSD(T) also needs the same Hartree–Fock determinant in both bases. So under 100 eV it isn't given where a jump in the difference between their MP2 correlation energies suggests otherwise, as at about 0.2% of points. MP2 and CCSD(T) correlate all 34 electrons.", "formulas": "ZBL, Kr–C and Molière aren't calculations of this pair. They're the general screened Coulomb formulas that simulators of sputtering and implantation use, with the last two on Firsov's screening length, as in SDTrimSP's manual (Mutzke et al., report IPP 2019-02).", "numerical_checks": "A sample of 89 pairs was searched again, about twice as widely. Atoms with open d shells are the hardest to search, and there is one such atom in 39 of those pairs, and two in 14. Of the sample's 1845 distances, the second search was over 0.05 eV lower at 5 (at worst by 0.08 eV, for Mg–La at 2.2 Å, or 4% of its energy of 2.11 eV), and the first at 4 (at worst by 0.12 eV, for Br–Zr at 2 Å, or 7.1% of its energy of -1.67 eV). At 24 test geometries of 12 pairs, a much finer grid, exact integrals on the same density, and dropping fewer nearly dependent functions each moved r²SCAN's repulsion by at most 0.004 eV, and at most 0.7%.", "lab_check": "This sort of pair hasn't been checked against measurements, which we have only for pairs of noble gases. Pairs of noble gases missed our check against 26 curves of 14 pairs, which were fitted to the scattering of fast beams between 1954 and 1974, and mostly come from one review (Leonas, Sov. Phys. Usp. 15, 266 (1973)). At the middles of those curves, from 0.4 to 78 eV, r²SCAN's closest approach is off by a mean 5.4% (the mark was 5%, the signed mean is +3.7% and the worst 13%), CCSD(T)'s by 5.4% and the ZBL formula's by 9.7%. In its changes between pairs, of a mean 0.61 Å, r²SCAN is off by 21% (the mark was a third), with the right sign in 219 of the 222 over 0.1 Å.", "free_atoms_in_r²SCAN": {"F": {"spin": 1, "highest_filled_level_eV": -10.77}, "Mn": {"spin": 5, "highest_filled_level_eV": -4.55}}, "energies_eV": [{"distance_Å": 0.125, "r²SCAN": 10961.4, "LDA": 10949.6, "PBE0": 10960.7, "ωB97M-V": 10964.1, "Hartree–Fock": 10969.9, "MP2": 10963.6, "CCSD(T)": 10964.4, "ZBL": 10781.3, "Kr–C": 11024.9, "Molière": 10551.6}, {"distance_Å": 0.15, "r²SCAN": 7948.0, "LDA": 7937.0, "PBE0": 7947.4, "ωB97M-V": 7950.6, "Hartree–Fock": 7955.4, "MP2": 7950.1, "CCSD(T)": 7950.8, "ZBL": 7838.8, "Kr–C": 8037.6, "Molière": 7704.1}, {"distance_Å": 0.2, "r²SCAN": 4525.9, "LDA": 4516.4, "PBE0": 4525.2, "ωB97M-V": 4527.7, "Hartree–Fock": 4531.4, "MP2": 4526.3, "CCSD(T)": 4527.2, "ZBL": 4552.1, "Kr–C": 4717.2, "Molière": 4545.1}, {"distance_Å": 0.25, "r²SCAN": 2805.4, "LDA": 2797.0, "PBE0": 2804.7, "ωB97M-V": 2806.9, "Hartree–Fock": 2809.4, "MP2": 2805.1, "CCSD(T)": 2805.9, "ZBL": 2868.3, "Kr–C": 3016.9, "Molière": 2941.2}, {"distance_Å": 0.3, "r²SCAN": 1868.0, "LDA": 1860.4, "PBE0": 1867.3, "ωB97M-V": 1869.4, "Hartree–Fock": 1871.6, "MP2": 1867.9, "CCSD(T)": 1868.6, "ZBL": 1908.7, "Kr–C": 2040.0, "Molière": 2027.7}, {"distance_Å": 0.35, "r²SCAN": 1309.5, "LDA": 1302.6, "PBE0": 1308.9, "ωB97M-V": 1310.9, "Hartree–Fock": 1313.3, "MP2": 1309.8, "CCSD(T)": 1310.4, "ZBL": 1322.2, "Kr–C": 1434.4, "Molière": 1463.0}, {"distance_Å": 0.4, "r²SCAN": 932.2, "LDA": 925.8, "PBE0": 931.8, "ωB97M-V": 933.6, "Hartree–Fock": 936.6, "MP2": 932.6, "CCSD(T)": 933.5, "ZBL": 945.0, "Kr–C": 1038.5, "Molière": 1091.6}, {"distance_Å": 0.45, "r²SCAN": 653.0, "LDA": 647.0, "PBE0": 652.4, "ωB97M-V": 653.8, "Hartree–Fock": 657.9, "MP2": 652.3, "CCSD(T)": 653.4, "ZBL": 692.7, "Kr–C": 769.4, "Molière": 835.2}, {"distance_Å": 0.5, "r²SCAN": 460.5, "LDA": 455.2, "PBE0": 460.0, "ωB97M-V": 461.1, "Hartree–Fock": 464.7, "MP2": 459.6, "CCSD(T)": 460.7, "ZBL": 518.5, "Kr–C": 580.8, "Molière": 651.4}, {"distance_Å": 0.6, "r²SCAN": 239.6, "LDA": 235.4, "PBE0": 239.4, "ωB97M-V": 240.2, "Hartree–Fock": 243.9, "MP2": 238.9, "CCSD(T)": 240.0, "ZBL": 305.4, "Kr–C": 346.3, "Molière": 412.8}, {"distance_Å": 0.7, "r²SCAN": 133.6, "LDA": 129.7, "PBE0": 133.4, "ωB97M-V": 134.0, "Hartree–Fock": 138.3, "MP2": 133.0, "CCSD(T)": 134.0, "ZBL": 189.4, "Kr–C": 216.6, "Molière": 271.6}, {"distance_Å": 0.8, "r²SCAN": 79.23, "LDA": 75.6, "PBE0": 79.12, "ωB97M-V": 79.52, "Hartree–Fock": 84.62, "MP2": 78.81, "CCSD(T)": 79.75, "ZBL": 122.0, "Kr–C": 140.6, "Molière": 183.3}, {"distance_Å": 0.9, "r²SCAN": 48.42, "LDA": 44.96, "PBE0": 48.47, "ωB97M-V": 48.75, "Hartree–Fock": 54.63, "MP2": 48.25, "CCSD(T)": 49.11, "ZBL": 80.93, "Kr–C": 93.98, "Molière": 125.9}, {"distance_Å": 1.0, "r²SCAN": 29.29, "LDA": 25.96, "PBE0": 29.49, "ωB97M-V": 29.69, "Hartree–Fock": 35.47, "MP2": 29.26, "CCSD(T)": 30.06, "ZBL": 54.98, "Kr–C": 64.32, "Molière": 87.61}, {"distance_Å": 1.1, "r²SCAN": 16.08, "LDA": 13.93, "PBE0": 16.67, "ωB97M-V": 16.93, "Hartree–Fock": 21.1, "MP2": 16.84, "CCSD(T)": 17.46, "ZBL": 38.08, "Kr–C": 44.85, "Molière": 61.62}, {"distance_Å": 1.2, "r²SCAN": 7.355, "LDA": 5.296, "PBE0": 7.768, "ωB97M-V": 7.954, "Hartree–Fock": 11.78, "MP2": 8.102, "CCSD(T)": 8.422, "ZBL": 26.82, "Kr–C": 31.76, "Molière": 43.72}, {"distance_Å": 1.3, "r²SCAN": 1.899, "LDA": 0.055, "PBE0": 2.337, "ωB97M-V": 2.448, "Hartree–Fock": 5.813, "MP2": 2.753, "CCSD(T)": 2.892, "ZBL": 19.17, "Kr–C": 22.76, "Molière": 31.23}, {"distance_Å": 1.4, "r²SCAN": -1.289, "LDA": -2.943, "PBE0": -0.859, "ωB97M-V": -0.816, "Hartree–Fock": 1.673, "MP2": -0.488, "CCSD(T)": -0.391, "ZBL": 13.88, "Kr–C": 16.47, "Molière": 22.45}, {"distance_Å": 1.5, "r²SCAN": -3.233, "LDA": -4.538, "PBE0": -2.756, "ωB97M-V": -2.683, "Hartree–Fock": -0.902, "MP2": -2.773, "CCSD(T)": -2.335, "ZBL": 10.18, "Kr–C": 12.02, "Molière": 16.22}], "closest_approach": {"about": "The turning point of a head-on collision with that energy in the centre-of-mass frame, by interpolating each method's energies.", "values": [{"energy_eV": 1, "distance_Å": {"r²SCAN": 1.323, "LDA": 1.277, "PBE0": 1.336, "ωB97M-V": 1.338, "Hartree–Fock": 1.42, "MP2": 1.349, "CCSD(T)": 1.351, "ZBL": 2.378, "Kr–C": 2.349, "Molière": 2.404}, "formulas'_errors_in_%_of_r²SCAN's_distance": {"ZBL": 79.7, "Kr–C": 77.5, "Molière": 81.6}, "of_the_methods_but_Hartree–Fock": {"spread_in_%_of_r²SCAN's_distance": 5.6, "against_ZBL": "all stop the atoms closer together"}}, {"energy_eV": 3, "distance_Å": {"r²SCAN": 1.275, "LDA": 1.238, "PBE0": 1.285, "ωB97M-V": 1.287, "Hartree–Fock": 1.364, "MP2": 1.294, "CCSD(T)": 1.297, "ZBL": 1.932, "Kr–C": 1.964, "Molière": 2.039}, "formulas'_errors_in_%_of_r²SCAN's_distance": {"ZBL": 51.5, "Kr–C": 54.0, "Molière": 59.9}, "of_the_methods_but_Hartree–Fock": {"spread_in_%_of_r²SCAN's_distance": 4.7, "against_ZBL": "all stop the atoms closer together"}}, {"energy_eV": 10, "distance_Å": {"r²SCAN": 1.165, "LDA": 1.14, "PBE0": 1.17, "ωB97M-V": 1.173, "Hartree–Fock": 1.226, "MP2": 1.174, "CCSD(T)": 1.179, "ZBL": 1.506, "Kr–C": 1.559, "Molière": 1.651}, "formulas'_errors_in_%_of_r²SCAN's_distance": {"ZBL": 29.3, "Kr–C": 33.9, "Molière": 41.8}, "of_the_methods_but_Hartree–Fock": {"spread_in_%_of_r²SCAN's_distance": 3.3, "against_ZBL": "all stop the atoms closer together"}}, {"energy_eV": 30, "distance_Å": {"r²SCAN": 0.996, "LDA": 0.975, "PBE0": 0.997, "ωB97M-V": 0.998, "Hartree–Fock": 1.034, "MP2": 0.995, "CCSD(T)": 1.0, "ZBL": 1.168, "Kr–C": 1.217, "Molière": 1.312}, "formulas'_errors_in_%_of_r²SCAN's_distance": {"ZBL": 17.3, "Kr–C": 22.2, "Molière": 31.8}, "of_the_methods_but_Hartree–Fock": {"spread_in_%_of_r²SCAN's_distance": 2.6, "against_ZBL": "all stop the atoms closer together"}}, {"energy_eV": 100, "distance_Å": {"r²SCAN": 0.754, "LDA": 0.747, "PBE0": 0.754, "ωB97M-V": 0.755, "Hartree–Fock": 0.765, "MP2": 0.753, "CCSD(T)": 0.755, "ZBL": 0.848, "Kr–C": 0.884, "Molière": 0.963}, "formulas'_errors_in_%_of_r²SCAN's_distance": {"ZBL": 12.4, "Kr–C": 17.2, "Molière": 27.7}, "of_the_methods_but_Hartree–Fock": {"spread_in_%_of_r²SCAN's_distance": 1.1, "against_ZBL": "all stop the atoms closer together"}}, {"energy_eV": 300, "distance_Å": {"r²SCAN": 0.564, "LDA": 0.562, "PBE0": 0.564, "ωB97M-V": 0.565, "Hartree–Fock": 0.566, "MP2": 0.564, "CCSD(T)": 0.564, "ZBL": 0.604, "Kr–C": 0.63, "Molière": 0.676}, "formulas'_errors_in_%_of_r²SCAN's_distance": {"ZBL": 7.0, "Kr–C": 11.6, "Molière": 19.7}, "of_the_methods_but_Hartree–Fock": {"spread_in_%_of_r²SCAN's_distance": 0.5, "against_ZBL": "all stop the atoms closer together"}}, {"energy_eV": 1000, "distance_Å": {"r²SCAN": 0.3898, "LDA": 0.3888, "PBE0": 0.3897, "ωB97M-V": 0.39, "Hartree–Fock": 0.3904, "MP2": 0.3898, "CCSD(T)": 0.39, "ZBL": 0.3913, "Kr–C": 0.4061, "Molière": 0.4159}, "formulas'_errors_in_%_of_r²SCAN's_distance": {"ZBL": 0.4, "Kr–C": 4.2, "Molière": 6.7}, "of_the_methods_but_Hartree–Fock": {"spread_in_%_of_r²SCAN's_distance": 0.3, "against_ZBL": "all stop the atoms closer together"}}, {"energy_eV": 3000, "distance_Å": {"r²SCAN": 0.2424, "LDA": 0.2421, "PBE0": 0.2424, "ωB97M-V": 0.2425, "Hartree–Fock": 0.2426, "MP2": 0.2424, "CCSD(T)": 0.2425, "ZBL": 0.2448, "Kr–C": 0.2507, "Molière": 0.2475}, "formulas'_errors_in_%_of_r²SCAN's_distance": {"ZBL": 1.0, "Kr–C": 3.4, "Molière": 2.1}, "of_the_methods_but_Hartree–Fock": {"spread_in_%_of_r²SCAN's_distance": 0.2, "against_ZBL": "all stop the atoms closer together"}}]}, "momentum_transfer_cross_section": {"about": "The classical scattering integral of 1 − cos θ over the impact area, at that energy in the centre-of-mass frame, by our own quadrature. A calculated curve counts only where it's positive, so the pair's attraction is left out. The nuclear stopping is the energy that the moving atom loses to one at rest, integrated over the impact area, and so is that area times half its loss in a head-on collision. It's for the elements' mean masses, and leaves out electronic stopping.", "values": [{"energy_eV": 100, "area_Å²": {"r²SCAN": 2.19, "LDA": 2.13, "PBE0": 2.19, "ωB97M-V": 2.19, "Hartree–Fock": 2.29, "MP2": 2.18, "CCSD(T)": 2.2, "ZBL": 2.78, "Kr–C": 3.03, "Molière": 3.58}, "formulas'_errors_in_%_of_r²SCAN's_area": {"ZBL": 26.9, "Kr–C": 38.3, "Molière": 63.6}, "nuclear_stopping": {"F on Mn": {"energy_in_the_laboratory_eV": 135, "eV_Å²": {"r²SCAN": 112.0, "ZBL": 143.0}}, "Mn on F": {"energy_in_the_laboratory_eV": 389, "eV_Å²": {"r²SCAN": 325.0, "ZBL": 413.0}}}}, {"energy_eV": 300, "area_Å²": {"r²SCAN": 1.24, "LDA": 1.22, "PBE0": 1.23, "ωB97M-V": 1.24, "Hartree–Fock": 1.25, "MP2": 1.23, "CCSD(T)": 1.24, "ZBL": 1.47, "Kr–C": 1.6, "Molière": 1.88}, "formulas'_errors_in_%_of_r²SCAN's_area": {"ZBL": 18.7, "Kr–C": 29.3, "Molière": 52.1}, "nuclear_stopping": {"F on Mn": {"energy_in_the_laboratory_eV": 404, "eV_Å²": {"r²SCAN": 191.0, "ZBL": 226.0}}, "Mn on F": {"energy_in_the_laboratory_eV": 1168, "eV_Å²": {"r²SCAN": 551.0, "ZBL": 654.0}}}}, {"energy_eV": 1000, "area_Å²": {"r²SCAN": 0.619, "LDA": 0.616, "PBE0": 0.618, "ωB97M-V": 0.619, "Hartree–Fock": 0.621, "MP2": 0.618, "CCSD(T)": 0.619, "ZBL": 0.652, "Kr–C": 0.707, "Molière": 0.778}, "formulas'_errors_in_%_of_r²SCAN's_area": {"ZBL": 5.4, "Kr–C": 14.3, "Molière": 25.7}, "nuclear_stopping": {"F on Mn": {"energy_in_the_laboratory_eV": 1346, "eV_Å²": {"r²SCAN": 318.0, "ZBL": 335.0}}, "Mn on F": {"energy_in_the_laboratory_eV": 3892, "eV_Å²": {"r²SCAN": 919.0, "ZBL": 969.0}}}}, {"energy_eV": 3000, "area_Å²": {"r²SCAN": 0.271, "LDA": 0.27, "PBE0": 0.271, "ωB97M-V": 0.272, "Hartree–Fock": 0.272, "MP2": 0.271, "CCSD(T)": 0.271, "ZBL": 0.275, "Kr–C": 0.293, "Molière": 0.297}, "formulas'_errors_in_%_of_r²SCAN's_area": {"ZBL": 1.3, "Kr–C": 7.9, "Molière": 9.3}, "nuclear_stopping": {"F on Mn": {"energy_in_the_laboratory_eV": 4037, "eV_Å²": {"r²SCAN": 418.0, "ZBL": 424.0}}, "Mn on F": {"energy_in_the_laboratory_eV": 11675, "eV_Å²": {"r²SCAN": 1210.0, "ZBL": 1230.0}}}}]}, "electronic_states": {"about": "In r²SCAN. The screening is the energy as a share of the bare nuclei's repulsion. The spin is the excess of electrons with one spin over those with the other, or 2S. Where S² is well over S(S + 1), the determinant mixes several spin states, and its spin needn't be the true ground state's. Other methods' spins are given where their lowest configuration's differs. A dipole is positive if the second atom's end is. The next configuration's energy is over the lowest's, and is given only where one that was run lies within 1 eV. It has to differ in its numbers of σ, π, δ or φ electrons, or of doubly filled orbitals.", "values": [{"distance_Å": 0.125, "screening": 0.423, "electrons": "16 σ, 14 π, 4 δ", "spin": 2, "S²": 2.08, "highest_filled_level_eV": -6.1, "dipole_D": -1.97, "starts_tried": 10}, {"distance_Å": 0.15, "screening": 0.368, "electrons": "16 σ, 14 π, 4 δ", "spin": 2, "S²": 2.36, "highest_filled_level_eV": -6.06, "dipole_D": -0.84, "next_configuration_eV": 0.98, "starts_tried": 12}, {"distance_Å": 0.2, "screening": 0.279, "electrons": "16 σ, 14 π, 4 δ", "spin": 2, "S²": 2.01, "highest_filled_level_eV": -4.57, "dipole_D": 2.2, "next_configuration_eV": 0.42, "starts_tried": 11}, {"distance_Å": 0.25, "screening": 0.216, "electrons": "16 σ, 14 π, 4 δ", "spin": 2, "S²": 2.03, "highest_filled_level_eV": -4.58, "dipole_D": 2.48, "starts_tried": 11}, {"distance_Å": 0.3, "screening": 0.173, "electrons": "16 σ, 14 π, 4 δ", "spin": 2, "S²": 2.07, "highest_filled_level_eV": -4.94, "dipole_D": 2.05, "starts_tried": 12}, {"distance_Å": 0.35, "screening": 0.141, "electrons": "16 σ, 14 π, 4 δ", "spin": 2, "S²": 2.1, "highest_filled_level_eV": -5.34, "dipole_D": 1.3, "starts_tried": 14}, {"distance_Å": 0.4, "screening": 0.115, "electrons": "16 σ, 14 π, 4 δ", "spin": 4, "S²": 6.0, "highest_filled_level_eV": -4.65, "dipole_D": 1.76, "spin_in_other_methods": {"LDA": 2, "PBE0": 2, "ωB97M-V": 2, "CCSD(T)": 2}, "next_configuration_eV": 0.12, "starts_tried": 15}, {"distance_Å": 0.45, "screening": 0.0907, "electrons": "18 σ, 12 π, 4 δ", "spin": 0, "S²": 0.0, "highest_filled_level_eV": -4.54, "dipole_D": 0.34, "spin_in_other_methods": {"Hartree–Fock": 2}, "next_configuration_eV": 0.24, "starts_tried": 11}, {"distance_Å": 0.5, "screening": 0.0711, "electrons": "18 σ, 12 π, 4 δ", "spin": 0, "S²": 0.0, "highest_filled_level_eV": -4.38, "dipole_D": -0.14, "spin_in_other_methods": {"Hartree–Fock": 2}, "next_configuration_eV": 0.02, "starts_tried": 12}, {"distance_Å": 0.6, "screening": 0.0444, "electrons": "17 σ, 13 π, 4 δ", "spin": 2, "S²": 2.0, "highest_filled_level_eV": -3.67, "dipole_D": -0.87, "spin_in_other_methods": {"LDA": 0, "ωB97M-V": 0, "MP2": 0, "CCSD(T)": 0}, "next_configuration_eV": 0.16, "starts_tried": 12}, {"distance_Å": 0.7, "screening": 0.0289, "electrons": "17 σ, 13 π, 4 δ", "spin": 2, "S²": 2.0, "highest_filled_level_eV": -3.53, "dipole_D": -1.8, "spin_in_other_methods": {"LDA": 0, "PBE0": 0, "ωB97M-V": 0, "MP2": 0, "CCSD(T)": 0}, "next_configuration_eV": 0.08, "starts_tried": 14}, {"distance_Å": 0.8, "screening": 0.0196, "electrons": "18 σ, 12 π, 4 δ", "spin": 0, "S²": 0.0, "highest_filled_level_eV": -3.98, "dipole_D": -3.84, "spin_in_other_methods": {"Hartree–Fock": 2}, "next_configuration_eV": 0.17, "starts_tried": 16}, {"distance_Å": 0.9, "screening": 0.0135, "electrons": "18 σ, 12 π, 4 δ", "spin": 0, "S²": 0.0, "highest_filled_level_eV": -4.07, "dipole_D": -3.74, "next_configuration_eV": 0.42, "starts_tried": 15}, {"distance_Å": 1.0, "screening": 0.00904, "electrons": "17 σ, 14 π, 3 δ", "spin": 4, "S²": 6.0, "highest_filled_level_eV": -3.82, "dipole_D": -1.98, "spin_in_other_methods": {"LDA": 0, "PBE0": 0, "ωB97M-V": 0, "MP2": 0, "CCSD(T)": 0}, "next_configuration_eV": 0.02, "starts_tried": 27}, {"distance_Å": 1.1, "screening": 0.00546, "electrons": "17 σ, 14 π, 3 δ", "spin": 4, "S²": 6.0, "highest_filled_level_eV": -3.34, "dipole_D": -1.4, "next_configuration_eV": 0.23, "starts_tried": 21}, {"distance_Å": 1.2, "screening": 0.00272, "electrons": "18 σ, 14 π, 2 δ", "spin": 4, "S²": 6.04, "highest_filled_level_eV": -4.22, "dipole_D": -0.73, "next_configuration_eV": 0.26, "starts_tried": 20}, {"distance_Å": 1.3, "screening": 0.000762, "electrons": "18 σ, 14 π, 2 δ", "spin": 4, "S²": 6.09, "highest_filled_level_eV": -4.3, "dipole_D": 0.07, "next_configuration_eV": 0.51, "starts_tried": 16}, {"distance_Å": 1.4, "screening": -0.000557, "electrons": "18 σ, 14 π, 2 δ", "spin": 4, "S²": 6.2, "highest_filled_level_eV": -4.38, "dipole_D": 0.72, "spin_in_other_methods": {"Hartree–Fock": 6, "MP2": 6}, "next_configuration_eV": 0.27, "starts_tried": 17}, {"distance_Å": 1.5, "screening": -0.0015, "electrons": "18 σ, 14 π, 2 δ", "spin": 6, "S²": 12.0, "highest_filled_level_eV": -3.97, "dipole_D": -0.18, "spin_in_other_methods": {"LDA": 4, "ωB97M-V": 4}, "next_configuration_eV": 0.17, "starts_tried": 17}]}, "convergence_with_the_basis": [{"distance_Å": 0.25, "r²SCAN_eV": {"double_zeta": 2836.5, "triple_zeta": 2805.4, "quadruple_zeta": 2804.3}, "triple_over_quadruple_in_%": 0.0}, {"distance_Å": 0.6, "r²SCAN_eV": {"double_zeta": 246.1, "triple_zeta": 239.6, "quadruple_zeta": 239.0}, "triple_over_quadruple_in_%": 0.3}, {"distance_Å": 1.0, "r²SCAN_eV": {"double_zeta": 29.77, "triple_zeta": 29.29, "quadruple_zeta": 29.24}, "triple_over_quadruple_in_%": 0.2}, {"distance_Å": 1.3, "r²SCAN_eV": {"double_zeta": 1.964, "triple_zeta": 1.899, "quadruple_zeta": 1.89}, "triple_over_quadruple_in_%": 0.5}], "against_VASP": {"about": "How close VASP's PAW files can come. These are other runs than those above: r²SCAN without spin and with Fermi smearing of 0.3 eV, for the pair and its atoms, so that both codes treat spin and occupations alike. The values are free energies. VASP had its PBE-made files, a cubic box of 11 Å and the stated cutoff. Its error is against PySCF with all electrons, and includes those of its frozen cores, its overlapping spheres, its cutoff and its box, and that of PySCF's basis. The box's reached 3.5% in tests with Cs, at 3 eV. VASP's error is given as a percentage only where the all-electron repulsion is over 3 eV. A null is a run that didn't converge or finish, as VASP's may not where its spheres overlap far.", "values": [{"distance_Å": 0.7, "all_electrons_eV": 128.1, "VASP_eV": {"F and Mn at 400 eV": 127.4, "F and Mn_pv at 400 eV": 198.0, "F_h_GW and Mn_sv_GW at 900 eV": 161.1}, "error_in_%": {"F and Mn at 400 eV": -0.5, "F and Mn_pv at 400 eV": 54.6, "F_h_GW and Mn_sv_GW at 900 eV": 25.8}}, {"distance_Å": 0.8, "all_electrons_eV": 73.75, "VASP_eV": {"F and Mn at 400 eV": 74.49, "F and Mn_pv at 400 eV": 113.7, "F_h_GW and Mn_sv_GW at 900 eV": 84.97}, "error_in_%": {"F and Mn at 400 eV": 1.0, "F and Mn_pv at 400 eV": 54.2, "F_h_GW and Mn_sv_GW at 900 eV": 15.2}}, {"distance_Å": 0.9, "all_electrons_eV": 43.0, "VASP_eV": {"F and Mn at 400 eV": 42.39, "F and Mn_pv at 400 eV": 63.25, "F_h_GW and Mn_sv_GW at 900 eV": 46.74}, "error_in_%": {"F and Mn at 400 eV": -1.4, "F and Mn_pv at 400 eV": 47.1, "F_h_GW and Mn_sv_GW at 900 eV": 8.7}}, {"distance_Å": 1.0, "all_electrons_eV": 23.85, "VASP_eV": {"F and Mn at 400 eV": 22.96, "F and Mn_pv at 400 eV": 32.55, "F_h_GW and Mn_sv_GW at 900 eV": 25.24}, "error_in_%": {"F and Mn at 400 eV": -3.7, "F and Mn_pv at 400 eV": 36.5, "F_h_GW and Mn_sv_GW at 900 eV": 5.9}}, {"distance_Å": 1.1, "all_electrons_eV": 11.49, "VASP_eV": {"F and Mn at 400 eV": 11.2, "F and Mn_pv at 400 eV": 14.83, "F_h_GW and Mn_sv_GW at 900 eV": 11.93}, "error_in_%": {"F and Mn at 400 eV": -2.5, "F and Mn_pv at 400 eV": 29.0, "F_h_GW and Mn_sv_GW at 900 eV": 3.8}}, {"distance_Å": 1.2, "all_electrons_eV": 3.656, "VASP_eV": {"F and Mn at 400 eV": 3.938, "F and Mn_pv at 400 eV": 5.014, "F_h_GW and Mn_sv_GW at 900 eV": 3.78}, "error_in_%": {"F and Mn at 400 eV": 7.7, "F and Mn_pv at 400 eV": 37.2, "F_h_GW and Mn_sv_GW at 900 eV": 3.4}}, {"distance_Å": 1.3, "all_electrons_eV": -1.125, "VASP_eV": {"F and Mn at 400 eV": -0.652, "F and Mn_pv at 400 eV": -0.435, "F_h_GW and Mn_sv_GW at 900 eV": -1.067}}, {"distance_Å": 1.4, "all_electrons_eV": -3.888, "VASP_eV": {"F and Mn at 400 eV": -3.498, "F and Mn_pv at 400 eV": -3.491, "F_h_GW and Mn_sv_GW at 900 eV": -3.851}}, {"distance_Å": 1.5, "all_electrons_eV": -5.361, "VASP_eV": {"F and Mn at 400 eV": -5.12, "F and Mn_pv at 400 eV": -5.142, "F_h_GW and Mn_sv_GW at 900 eV": -5.335}}, {"distance_Å": 1.6, "all_electrons_eV": -6.033, "VASP_eV": {"F and Mn at 400 eV": -5.904, "F and Mn_pv at 400 eV": -5.916, "F_h_GW and Mn_sv_GW at 900 eV": -6.013}}, {"distance_Å": 1.8, "all_electrons_eV": -6.131, "VASP_eV": {"F and Mn at 400 eV": -6.089, "F and Mn_pv at 400 eV": -6.09, "F_h_GW and Mn_sv_GW at 900 eV": -6.119}}, {"distance_Å": 2.0, "all_electrons_eV": -5.553, "VASP_eV": {"F and Mn at 400 eV": -5.533, "F and Mn_pv at 400 eV": -5.535, "F_h_GW and Mn_sv_GW at 900 eV": -5.544}}]}, "run_times": ["a free atom's levels in PySCF, in r²SCAN and then Hartree–Fock, to choose its frozen core, 2 runs (1 atoms): 3 to 7 s each on 16 vCPUs (AMD EPYC).", "all-electron runs of a free atom in PySCF: a search of its configurations in r²SCAN, and then LDA, PBE0, ωB97M-V, Hartree–Fock, MP2 and CCSD(T), 2 runs (1 atoms): 5 to 100 s each on 16 vCPUs (AMD EPYC, Intel Xeon).", "all-electron runs of the pair at each distance in PySCF: a search of its configurations in r²SCAN, and then LDA, PBE0, ωB97M-V, Hartree–Fock, MP2 and CCSD(T) (2 atoms): 6,822 s on 16 vCPUs (Intel Xeon).", "a search of the pair's configurations, in all-electron Hartree–Fock in PySCF (2 atoms): 284 s on 16 vCPUs (AMD EPYC).", "all-electron runs of a free atom in PySCF, from each high-spin filling of its s and d orbitals: r²SCAN, LDA, PBE0, ωB97M-V, Hartree–Fock, MP2 and CCSD(T) (1 atoms): 86 s on 16 vCPUs (AMD EPYC).", "all-electron r²SCAN single points without spin in PySCF, of the pair and its atoms (2 atoms): 98 s on 16 vCPUs (AMD EPYC)."]}